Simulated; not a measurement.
{"formula": "Li4AgBr5", "space_group": "P3m1", "property": "refractive index and optical absorption", "method": {"name": "r²SCAN+rVV10 by independent particles, moved to HSE06's gap, without excitons, local fields, phonons or spin–orbit coupling", "program": "dft", "known_error": "In our tests on 54 crystals with direct gaps over 1.2 eV, it missed the refractive index measured below the gap by 3% on average, while Abbe numbers were about a quarter too high, and absorption near the edge was often only half the measured."}, "notes": ["The onsets share the error of HSE06's gap. In our tests on 80 compounds of Cu or Ag, HSE06 missed the measured gap by 0.35 eV on average, and was usually too narrow.", "The remaining notes are on the crystal's structure and ground state.", "r²SCAN+rVV10 puts Cu's and Ag's filled d levels too high, so such a compound's gap is typically 1 to 2 eV too narrow, and can close."], "caution": "Some of these results are doubtful; see the notes after them.", "values": {"refractive_index_at_long_wavelengths": 1.73, "electronic_permittivity": 2.98, "refractive_index_at_589_nm": 1.76, "refractive_index_at_589_nm_by_polarisation": {"across c": 1.75, "along c": 1.77}, "birefringence_at_long_wavelengths": 0.018, "birefringence_at_589_nm": 0.02, "abbe_number": 33, "onset_of_direct_absorption_at_1_per_μm_eV": 3.76, "onset_above_band_gap_eV": 0.3, "onset_of_direct_absorption_at_10_per_μm_eV": 6.03, "direct_absorption_at_589_nm_per_μm": 0, "efficiency_of_an_ideal_solar_cell_0.5_μm_thick_by_direct_absorption_percent": 0.6}, "structure": {"cell": {"a": 4.159, "c": 34.027}, "sites": [["Li", "1a", 0, 0, 0], ["Li", "1a", 0, 0, 0.1936], ["Li", "1a", 0, 0, 0.3878], ["Li", "1a", 0, 0, 0.582], ["Li", "1a", 0, 0, 0.7913], ["Li", "1b", "1/3", "2/3", 0.0965], ["Li", "1b", "1/3", "2/3", 0.2907], ["Li", "1b", "1/3", "2/3", 0.4849], ["Ag", "1b", "1/3", "2/3", 0.6822], ["Ag", "1b", "1/3", "2/3", 0.8909], ["Br", "1a", 0, 0, 0.1198], ["Br", "1a", 0, 0, 0.314], ["Br", "1a", 0, 0, 0.5082], ["Br", "1a", 0, 0, 0.7173], ["Br", "1a", 0, 0, 0.926], ["Br", "1b", "1/3", "2/3", 0.0227], ["Br", "1b", "1/3", "2/3", 0.2169], ["Br", "1b", "1/3", "2/3", 0.4111], ["Br", "1b", "1/3", "2/3", 0.6044], ["Br", "1b", "1/3", "2/3", 0.8131]], "relaxed_in": "r²SCAN+rVV10", "starting_structure": "a calculated one from the Alexandria database"}, "ground_state": {"method": "r²SCAN+rVV10", "program": "dft", "energy_above_hull_meV_per_atom": 29, "magnetic_order": "none"}, "notes_on_the_results": {"notes": ["Every transition is moved up by 0.90 eV, which makes the least direct gap 3.46 eV, as in HSE06. That is also its band gap.", "The transition across r²SCAN+rVV10's least direct gap, at Γ, is weak: its Kane energy 2|p|²/m is 0.39 eV, as a mean over polarisations (0.58 across c and 0.00 along c). That is summed over the 2 transitions within about 0.03 eV of the lowest. The first transition at that point whose mean Kane energy is 1 eV or more lies 0.30 eV higher.", "Direct absorption that is under 1 per μm, but can still matter in a thick piece, begins at the least direct gap of 3.46 eV.", "Some polarisation reaches 1 per μm at 3.75 eV, and at 4.09 eV all of them do, a spread of 0.34 eV. By axis, it is first reached at 3.75 eV across c and 4.09 eV along c. In between, the strongest absorption falls back to 2.0 per μm, at 4.03 eV.", "Up to 10 eV, the mean ε₂, smoothed by 0.1 eV, has a peak of 5.1 at 9.0 eV.", "Spin–orbit coupling, which is left out, narrows the band gap by 0.07 eV, and may move the onsets by as much."]}, "run_times": {"this_property": ["HSE06 single point with band energies (20 atoms, 36 k-points, bands at 1 k-point): 55 s on 16 vCPUs (Intel Xeon).", "r²SCAN+rVV10 single point with independent-particle optics (20 atoms, 49 k-points, 159 bands, k·p interpolation between the k-points): 1.9 min on 4 vCPUs (Intel Xeon).", "r²SCAN+rVV10 single point with independent-particle optics (20 atoms, 49 k-points, 1 k-point for the optics, 41 empty bands): 88 s on 4 vCPUs (Intel Xeon).", "Together these used 28 vCPU-minutes."]}}